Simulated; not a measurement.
{"material": "amorphous Sc₀.₅Y₀.₅O₁.₀₉N₀.₂₇ on GaN", "family": "amorphous insulators on GaN and silicon carbide", "design": {"channel": "GaN", "host": "Y", "guest": "Sc", "share": 0.5, "nitrogen": 0.2}, "what": "one periodic stack of amorphous Sc₀.₅Y₀.₅O₁.₀₉N₀.₂₇ and GaN(0001), with two interfaces", "formula": "Ga120Sc23Y23H18N134O57", "method": "Quenched from the melt with the learned potential PET-MAD, and partly relaxed in r²SCAN with the channel's inner planes held. The barriers use this stack's line-up, HSE06 edges for the channel, and dielectric-dependent PBE0 edges for the vibrating glass. The channel is two mirrored halves, whose backs are capped with hydrogen and face each other across a gap.", "check_against_measurements": {"summary": "Barriers for holes were compared with 18 photoemission values from three groups, mostly of simple oxides on GaN. A change of insulator within one group's values was 0.63 eV off, against 1.03 eV for predicting no change, but among the metal oxides alone it was hardly better than predicting no change. Barriers for electrons failed the same check (1.6 eV off, no better than no change), and oxynitrides, the interface's own dipole and the other properties are unchecked.", "properties": {"barrier for holes": {"bar": "missed, with an error in a change of 0.63 eV, where 0.5 was allowed and predicting no change gives 1.03", "least_change_taken_as_resolved": "0.65 eV"}}, "failed": {"barrier for electrons": "an error in a change of 1.63 eV, against a bar of 0.50 and 1.60 for predicting no change"}}, "known_limit": "Against 12 measured cases on GaN and SiC, ten of this method's conduction edges were within about 0.8 eV, as often high as low. MgO's was about 3 eV too low, and that of an oxide of Al and Ti 1.5 eV too high. So a change in the barrier for electrons between insulators was no better than predicting none.", "caveats": ["By our own rule, a cell is partly crystallised if its cations' strongest Bragg peak is over half a perfect crystal's. Glassy ones have 0.15 to 0.4 of it, and some lie between.", "The hybrid's gaps of these glasses can miss those of real films by about 2 eV either way. Silica's is 9.9 eV against a measured 8.9 (Afanas'ev and Stesmans, 2000), and MgO's barriers on GaN are 2.3 eV for holes and 0.1 for electrons, against a measured 1.2 and 2.8 (Supardan and colleagues, 2019)."], "quench_ps": 13.8, "partly_crystallised": false, "strongest_bragg_peak_of_the_cations": 0.285, "barriers_ev": {"electrons": 1.371, "holes": -0.401}, "r2scan_gap_at_one_k_point_ev": 1.085, "largest_force_left_ev_angstrom": 0.051, "structure_from_learned_potential": {"lattice_angstrom": [[9.567, 5.524, 0.0], [-9.567, 5.524, 0.0], [0.0, 0.0, 46.697]], "sites_fractional": [["Ga", 0.0022, 0.4996, 0.6018], ["Ga", 0.1691, 0.8362, 0.6006], ["Ga", 0.003, 0.0029, 0.6004], ["Ga", 0.1643, 0.3285, 0.6016], ["Ga", 0.3367, 0.6684, 0.5996], ["Ga", 0.3344, 0.1646, 0.6025], ["Ga", 0.5025, 0.5002, 0.5921], ["Ga", 0.6684, 0.8384, 0.5997], ["Ga", 0.4978, 0.9959, 0.6002], ["Ga", 0.6707, 0.3371, 0.602], ["Ga", 0.8375, 0.6706, 0.6002], ["Ga", 0.8336, 0.1719, 0.6048], ["N", 0.1679, 0.6663, 0.5874], ["N", 0.3345, 0.0011, 0.5868], ["N", 0.1701, 0.168, 0.587], ["N", 0.3326, 0.4974, 0.5871], ["N", 0.5004, 0.8322, 0.5856], ["N", 0.5025, 0.3326, 0.5872], ["N", 0.6694, 0.6693, 0.5868], ["N", 0.8366, 0.0061, 0.5875], ["N", 0.6661, 0.168, 0.5881], ["N", 0.8366, 0.5022, 0.5875], ["N", 0.0017, 0.8359, 0.5866], ["N", 0.0015, 0.334, 0.588], ["Ga", 0.166, 0.6665, 0.5454], ["Ga", 0.3334, 0.0, 0.5453], ["Ga", 0.1672, 0.1668, 0.5454], ["Ga", 0.3308, 0.4993, 0.5443], ["Ga", 0.5001, 0.8336, 0.5445], ["Ga", 0.5002, 0.3302, 0.5446], ["Ga", 0.6693, 0.6693, 0.5441], ["Ga", 0.8346, 0.0023, 0.5457], ["Ga", 0.6673, 0.1666, 0.5461], ["Ga", 0.834, 0.4999, 0.5455], ["Ga", 0.0009, 0.8343, 0.545], ["Ga", 0.9993, 0.3328, 0.5459], ["N", 0.0, 0.5, 0.5315], ["N", 0.1667, 0.8333, 0.5315], ["N", 0.0, 0.0, 0.5315], ["N", 0.1667, 0.3333, 0.5315], ["N", 0.3333, 0.6667, 0.5315], ["N", 0.3333, 0.1667, 0.5315], ["N", 0.5, 0.5, 0.5315], ["N", 0.6667, 0.8333, 0.5315], ["N", 0.5, 0.0, 0.5315], ["N", 0.6667, 0.3333, 0.5315], ["N", 0.8333, 0.6667, 0.5315], ["N", 0.8333, 0.1667, 0.5315], ["Ga", 0.0, 0.5, 0.4896], ["Ga", 0.1667, 0.8333, 0.4896], ["Ga", 0.0, 0.0, 0.4896], ["Ga", 0.1667, 0.3333, 0.4896], ["Ga", 0.3333, 0.6667, 0.4896], ["Ga", 0.3333, 0.1667, 0.4896], ["Ga", 0.5, 0.5, 0.4896], ["Ga", 0.6667, 0.8333, 0.4896], ["Ga", 0.5, 0.0, 0.4896], ["Ga", 0.6667, 0.3333, 0.4896], ["Ga", 0.8333, 0.6667, 0.4896], ["Ga", 0.8333, 0.1667, 0.4896], ["N", 0.1667, 0.6667, 0.4759], ["N", 0.3333, 1.0, 0.4759], ["N", 0.1667, 0.1667, 0.4759], ["N", 0.3333, 0.5, 0.4759], ["N", 0.5, 0.8333, 0.4759], ["N", 0.5, 0.3333, 0.4759], ["N", 0.6667, 0.6667, 0.4759], ["N", 0.8333, 1.0, 0.4759], ["N", 0.6667, 0.1667, 0.4759], ["N", 0.8333, 0.5, 0.4759], ["N", 0.0, 0.8333, 0.4759], ["N", 1.0, 0.3333, 0.4759], ["Ga", 0.1667, 0.6667, 0.434], ["Ga", 0.3333, 1.0, 0.434], ["Ga", 0.1667, 0.1667, 0.434], ["Ga", 0.3333, 0.5, 0.434], ["Ga", 0.5, 0.8333, 0.434], ["Ga", 0.5, 0.3333, 0.434], ["Ga", 0.6667, 0.6667, 0.434], ["Ga", 0.8333, 1.0, 0.434], ["Ga", 0.6667, 0.1667, 0.434], ["Ga", 0.8333, 0.5, 0.434], ["Ga", 0.0, 0.8333, 0.434], ["Ga", 1.0, 0.3333, 0.434], ["N", 0.0, 0.5, 0.4203], ["N", 0.1667, 0.8333, 0.4203], ["N", 0.0, 0.0, 0.4203], ["N", 0.1667, 0.3333, 0.4203], ["N", 0.3333, 0.6667, 0.4203], ["N", 0.3333, 0.1667, 0.4203], ["N", 0.5, 0.5, 0.4203], ["N", 0.6667, 0.8333, 0.4203], ["N", 0.5, 0.0, 0.4203], ["N", 0.6667, 0.3333, 0.4203], ["N", 0.8333, 0.6667, 0.4203], ["N", 0.8333, 0.1667, 0.4203], ["Ga", 0.0, 0.5, 0.3784], ["Ga", 0.1667, 0.8333, 0.3784], ["Ga", 0.0, 0.0, 0.3784], ["Ga", 0.1667, 0.3333, 0.3784], ["Ga", 0.3333, 0.6667, 0.3784], ["Ga", 0.3333, 0.1667, 0.3784], ["Ga", 0.5, 0.5, 0.3784], ["Ga", 0.6667, 0.8333, 0.3784], ["Ga", 0.5, 0.0, 0.3784], ["Ga", 0.6667, 0.3333, 0.3784], ["Ga", 0.8333, 0.6667, 0.3784], ["Ga", 0.8333, 0.1667, 0.3784], ["N", 0.1667, 0.6667, 0.3647], ["N", 0.3333, 1.0, 0.3647], ["N", 0.1667, 0.1667, 0.3647], ["N", 0.3333, 0.5, 0.3647], ["N", 0.5, 0.8333, 0.3647], ["N", 0.5, 0.3333, 0.3647], ["N", 0.6667, 0.6667, 0.3647], ["N", 0.8333, 1.0, 0.3647], ["N", 0.6667, 0.1667, 0.3647], ["N", 0.8333, 0.5, 0.3647], ["N", 0.0, 0.8333, 0.3647], ["N", 1.0, 0.3333, 0.3647], ["H", 0.3333, 1.0, 0.3428], ["H", 0.1667, 0.1667, 0.3428], ["H", 0.3333, 0.5, 0.3428], ["H", 0.5, 0.8333, 0.3428], ["H", 0.6667, 0.6667, 0.3428], ["H", 0.6667, 0.1667, 0.3428], ["H", 0.8333, 0.5, 0.3428], ["H", 0.0, 0.8333, 0.3428], ["H", 1.0, 0.3333, 0.3428], ["Ga", 0.0042, 0.5033, 0.9996], ["Ga", 0.1645, 0.8354, 0.0019], ["Ga", 0.0034, 0.0044, 0.9991], ["Ga", 0.1665, 0.3347, 0.0083], ["Ga", 0.3303, 0.6746, 0.0007], ["Ga", 0.3375, 0.1722, 0.9987], ["Ga", 0.5055, 0.5011, 0.0009], ["Ga", 0.6637, 0.8324, 0.0002], ["Ga", 0.4984, 0.9994, 0.9972], ["Ga", 0.6686, 0.3352, 0.999], ["Ga", 0.8317, 0.667, 0.0007], ["Ga", 0.8347, 0.1705, 0.0004], ["N", 0.162, 0.6683, 0.0153], ["N", 0.3345, 0.0041, 0.0131], ["N", 0.1688, 0.1677, 0.0136], ["N", 0.3351, 0.5025, 0.0135], ["N", 0.5012, 0.8376, 0.0137], ["N", 0.5028, 0.3349, 0.014], ["N", 0.6676, 0.669, 0.0144], ["N", 0.8349, 0.0017, 0.0129], ["N", 0.6658, 0.1665, 0.0126], ["N", 0.8348, 0.5014, 0.0132], ["N", 0.9961, 0.8366, 0.0138], ["N", 0.0005, 0.336, 0.0149], ["Ga", 0.1657, 0.6666, 0.0563], ["Ga", 0.3345, 0.0007, 0.0551], ["Ga", 0.1671, 0.1644, 0.0565], ["Ga", 0.3358, 0.5025, 0.0565], ["Ga", 0.5007, 0.835, 0.0555], ["Ga", 0.5007, 0.3333, 0.0556], ["Ga", 0.6674, 0.6675, 0.056], ["Ga", 0.8336, 0.9999, 0.0552], ["Ga", 0.6655, 0.1661, 0.0549], ["Ga", 0.8333, 0.5, 0.0553], ["Ga", 0.9992, 0.8334, 0.0557], ["Ga", 0.9981, 0.3339, 0.0569], ["N", 0.0, 0.5, 0.0693], ["N", 0.1667, 0.8333, 0.0693], ["N", 0.0, 0.0, 0.0693], ["N", 0.1667, 0.3333, 0.0693], ["N", 0.3333, 0.6667, 0.0693], ["N", 0.3333, 0.1667, 0.0693], ["N", 0.5, 0.5, 0.0693], ["N", 0.6667, 0.8333, 0.0693], ["N", 0.5, 0.0, 0.0693], ["N", 0.6667, 0.3333, 0.0693], ["N", 0.8333, 0.6667, 0.0693], ["N", 0.8333, 0.1667, 0.0693], ["Ga", 0.0, 0.5, 0.1112], ["Ga", 0.1667, 0.8333, 0.1112], ["Ga", 0.0, 0.0, 0.1112], ["Ga", 0.1667, 0.3333, 0.1112], ["Ga", 0.3333, 0.6667, 0.1112], ["Ga", 0.3333, 0.1667, 0.1112], ["Ga", 0.5, 0.5, 0.1112], ["Ga", 0.6667, 0.8333, 0.1112], ["Ga", 0.5, 0.0, 0.1112], ["Ga", 0.6667, 0.3333, 0.1112], ["Ga", 0.8333, 0.6667, 0.1112], ["Ga", 0.8333, 0.1667, 0.1112], ["N", 0.1667, 0.6667, 0.1249], ["N", 0.3333, 1.0, 0.1249], ["N", 0.1667, 0.1667, 0.1249], ["N", 0.3333, 0.5, 0.1249], ["N", 0.5, 0.8333, 0.1249], ["N", 0.5, 0.3333, 0.1249], ["N", 0.6667, 0.6667, 0.1249], ["N", 0.8333, 1.0, 0.1249], ["N", 0.6667, 0.1667, 0.1249], ["N", 0.8333, 0.5, 0.1249], ["N", 0.0, 0.8333, 0.1249], ["N", 1.0, 0.3333, 0.1249], ["Ga", 0.1667, 0.6667, 0.1669], ["Ga", 0.3333, 1.0, 0.1669], ["Ga", 0.1667, 0.1667, 0.1669], ["Ga", 0.3333, 0.5, 0.1669], ["Ga", 0.5, 0.8333, 0.1669], ["Ga", 0.5, 0.3333, 0.1669], ["Ga", 0.6667, 0.6667, 0.1669], ["Ga", 0.8333, 1.0, 0.1669], ["Ga", 0.6667, 0.1667, 0.1669], ["Ga", 0.8333, 0.5, 0.1669], ["Ga", 0.0, 0.8333, 0.1669], ["Ga", 1.0, 0.3333, 0.1669], ["N", 0.0, 0.5, 0.1806], ["N", 0.1667, 0.8333, 0.1806], ["N", 0.0, 0.0, 0.1806], ["N", 0.1667, 0.3333, 0.1806], ["N", 0.3333, 0.6667, 0.1806], ["N", 0.3333, 0.1667, 0.1806], ["N", 0.5, 0.5, 0.1806], ["N", 0.6667, 0.8333, 0.1806], ["N", 0.5, 0.0, 0.1806], ["N", 0.6667, 0.3333, 0.1806], ["N", 0.8333, 0.6667, 0.1806], ["N", 0.8333, 0.1667, 0.1806], ["Ga", 0.0, 0.5, 0.2225], ["Ga", 0.1667, 0.8333, 0.2225], ["Ga", 0.0, 0.0, 0.2225], ["Ga", 0.1667, 0.3333, 0.2225], ["Ga", 0.3333, 0.6667, 0.2225], ["Ga", 0.3333, 0.1667, 0.2225], ["Ga", 0.5, 0.5, 0.2225], ["Ga", 0.6667, 0.8333, 0.2225], ["Ga", 0.5, 0.0, 0.2225], ["Ga", 0.6667, 0.3333, 0.2225], ["Ga", 0.8333, 0.6667, 0.2225], ["Ga", 0.8333, 0.1667, 0.2225], ["N", 0.1667, 0.6667, 0.2362], ["N", 0.3333, 1.0, 0.2362], ["N", 0.1667, 0.1667, 0.2362], ["N", 0.3333, 0.5, 0.2362], ["N", 0.5, 0.8333, 0.2362], ["N", 0.5, 0.3333, 0.2362], ["N", 0.6667, 0.6667, 0.2362], ["N", 0.8333, 1.0, 0.2362], ["N", 0.6667, 0.1667, 0.2362], ["N", 0.8333, 0.5, 0.2362], ["N", 0.0, 0.8333, 0.2362], ["N", 1.0, 0.3333, 0.2362], ["H", 0.3333, 1.0, 0.258], ["H", 0.1667, 0.1667, 0.258], ["H", 0.3333, 0.5, 0.258], ["H", 0.5, 0.8333, 0.258], ["H", 0.6667, 0.6667, 0.258], ["H", 0.6667, 0.1667, 0.258], ["H", 0.8333, 0.5, 0.258], ["H", 0.0, 0.8333, 0.258], ["H", 1.0, 0.3333, 0.258], ["O", 0.8493, 0.8629, 0.9153], ["Sc", 0.497, 0.1737, 0.9386], ["Y", 0.3041, 0.973, 0.8728], ["O", 0.483, 0.7933, 0.7408], ["Y", 0.569, 0.3594, 0.856], ["O", 0.5092, 0.6508, 0.6849], ["O", 0.3503, 0.2041, 0.9596], ["Sc", 0.9622, 0.3196, 0.8361], ["O", 0.3413, 0.8013, 0.6901], ["O", 0.8351, 0.8477, 0.6846], ["O", 0.5801, 0.2506, 0.8998], ["O", 0.6681, 0.8479, 0.6385], ["Sc", 0.8474, 0.4901, 0.9385], ["N", 0.3036, 0.6706, 0.9621], ["Y", 0.6105, 0.6893, 0.8346], ["N", 0.3361, 0.3323, 0.6926], ["O", 0.1501, 0.0995, 0.8014], ["Sc", 0.9283, 0.5676, 0.8765], ["Y", 0.747, 0.3103, 0.7938], ["O", 0.1758, 0.3271, 0.6417], ["O", 0.4232, 0.6494, 0.8571], ["O", 0.0196, 0.0202, 0.9577], ["Sc", 0.3728, 0.6065, 0.7198], ["Y", 0.6569, 0.6705, 0.9309], ["O", 0.8347, 0.514, 0.7748], ["N", 0.9337, 0.2813, 0.7936], ["Y", 0.6226, 0.152, 0.6632], ["Sc", 0.5071, 0.8243, 0.6641], ["O", 0.6828, 0.3552, 0.6417], ["O", 0.2125, 0.5166, 0.6869], ["N", 0.5899, 0.4812, 0.8123], ["Sc", 0.4915, 0.8064, 0.8843], ["Y", 0.5927, 0.0213, 0.7338], ["O", 0.5599, 0.1721, 0.7075], ["O", 0.1397, 0.8373, 0.9633], ["O", 0.8438, 0.6764, 0.6398], ["Y", 0.2198, 0.8628, 0.7155], ["O", 0.6855, 0.8577, 0.8678], ["O", 0.0429, 0.1663, 0.751], ["O", 0.7683, 0.9884, 0.754], ["O", 0.1565, 0.8236, 0.6396], ["Sc", 0.8342, 0.0044, 0.9425], ["N", 0.1814, 0.3564, 0.9257], ["O", 0.8648, 0.178, 0.9616], ["O", 0.7224, 0.5067, 0.6988], ["N", 0.7671, 0.5882, 0.8612], ["O", 0.3438, 0.6571, 0.6391], ["Sc", 0.692, 0.6709, 0.7037], ["Sc", 0.9863, 0.8215, 0.9387], ["O", 0.01, 0.006, 0.6404], ["Sc", 0.8303, 0.005, 0.6599], ["O", 0.9536, 0.1213, 0.8418], ["N", 0.2435, 0.452, 0.7492], ["Sc", 0.5356, 0.0586, 0.8295], ["Sc", 0.8414, 0.5265, 0.6616], ["Y", 0.656, 0.7691, 0.7657], ["O", 0.4809, 0.0015, 0.9574], ["O", 0.3229, 0.8578, 0.8164], ["Y", 0.0022, 0.3347, 0.6753], ["Y", 0.5174, 0.3384, 0.7152], ["O", 0.3064, 0.026, 0.9165], ["Sc", 0.0063, 0.8377, 0.664], ["Sc", 0.0292, 0.3496, 0.7542], ["N", 0.2741, 0.7582, 0.8835], ["Y", 0.9342, 0.067, 0.7938], ["N", 0.8311, 0.182, 0.6451], ["Sc", 0.1936, 0.163, 0.6661], ["Sc", 0.9807, 0.3215, 0.9305], ["O", 0.4603, 0.6407, 0.9137], ["Sc", 0.2269, 0.2753, 0.731], ["Y", 0.4196, 0.4671, 0.7811], ["O", 0.3582, 0.9597, 0.7522], ["O", 0.1026, 0.039, 0.8802], ["Y", 0.1913, 0.1879, 0.8445], ["O", 0.5398, 0.5674, 0.7383], ["N", 0.402, 0.1361, 0.8351], ["O", 0.1344, 0.6899, 0.748], ["O", 0.9871, 0.6798, 0.9142], ["N", 0.883, 0.3932, 0.9031], ["O", 0.4884, 0.9709, 0.6393], ["Sc", 0.3378, 0.5258, 0.9486], ["O", 0.3376, 0.1699, 0.641], ["O", 0.8015, 0.8178, 0.8045], ["Y", 0.2415, 0.6586, 0.8399], ["O", 0.8532, 0.1149, 0.9049], ["O", 0.8261, 0.7586, 0.7377], ["O", 0.6596, 0.989, 0.6891], ["O", 0.5299, 0.0023, 0.8723], ["O", 0.3586, 0.3183, 0.8785], ["O", 0.6777, 0.836, 0.9603], ["Y", 0.3286, 0.7631, 0.7741], ["Y", 0.3411, 0.0918, 0.7868], ["N", 0.4673, 0.6789, 0.7967], ["O", 0.1321, 0.9931, 0.6977], ["Y", 0.2775, 0.8114, 0.9347], ["O", 0.0041, 0.1505, 0.6897], ["O", 0.8243, 0.6595, 0.9596], ["N", 0.0213, 0.6828, 0.6881], ["O", 0.1702, 0.3986, 0.8456], ["O", 0.5096, 0.5226, 0.9619], ["O", 0.3785, 0.2638, 0.7546], ["Y", 0.9203, 0.5742, 0.7312], ["Sc", 0.7193, 0.2016, 0.8854], ["O", 0.0086, 0.5495, 0.8375], ["Y", 0.2954, 0.4673, 0.8847], ["Y", 0.8321, 0.6268, 0.8133], ["Sc", 0.8834, 0.9865, 0.8773], ["O", 0.003, 0.502, 0.6425], ["O", 0.9855, 0.4704, 0.9605], ["Y", 0.9341, 0.9813, 0.722], ["Y", 0.2064, 0.1622, 0.9233], ["Sc", 0.3406, 0.4844, 0.6633], ["N", 0.7298, 0.2551, 0.8421], ["Sc", 0.1783, 0.6767, 0.6624], ["O", 0.5719, 0.1095, 0.7856], ["O", 0.669, 0.3374, 0.9593], ["O", 0.9259, 0.3754, 0.7207]]}, "structure_after_r2scan": {"lattice_angstrom": [[9.567, 5.524, 0.0], [-9.567, 5.524, 0.0], [0.0, 0.0, 46.697]], "sites_fractional": [["Ga", 0.0019, 0.4985, 0.6021], ["Ga", 0.1682, 0.8347, 0.6009], ["Ga", 0.0023, 0.0012, 0.6006], ["Ga", 0.1634, 0.3268, 0.602], ["Ga", 0.3362, 0.6676, 0.6], ["Ga", 0.333, 0.1632, 0.6028], ["Ga", 0.5025, 0.4992, 0.5925], ["Ga", 0.6672, 0.837, 0.5999], ["Ga", 0.4981, 0.9952, 0.6006], ["Ga", 0.6697, 0.3345, 0.6021], ["Ga", 0.837, 0.6687, 0.6003], ["Ga", 0.8328, 0.171, 0.605], ["N", 0.1675, 0.6653, 0.5875], ["N", 0.334, 0.9999, 0.587], ["N", 0.1693, 0.1667, 0.587], ["N", 0.3322, 0.4962, 0.5873], ["N", 0.4997, 0.8311, 0.5857], ["N", 0.5017, 0.3313, 0.5874], ["N", 0.6693, 0.6685, 0.5868], ["N", 0.836, 0.0046, 0.5877], ["N", 0.6658, 0.1668, 0.5879], ["N", 0.836, 0.5005, 0.5875], ["N", 0.0011, 0.8345, 0.5866], ["N", 0.0015, 0.3333, 0.588], ["Ga", 0.1659, 0.6664, 0.5457], ["Ga", 0.3334, 0.9999, 0.5456], ["Ga", 0.1671, 0.1666, 0.5457], ["Ga", 0.3306, 0.4992, 0.5446], ["Ga", 0.5, 0.8337, 0.5448], ["Ga", 0.5002, 0.33, 0.5449], ["Ga", 0.6694, 0.6694, 0.5444], ["Ga", 0.8346, 0.0023, 0.546], ["Ga", 0.6672, 0.1664, 0.5462], ["Ga", 0.834, 0.4997, 0.5457], ["Ga", 0.0008, 0.8342, 0.5453], ["Ga", 0.9993, 0.3327, 0.5462], ["N", 0.0, 0.5, 0.5315], ["N", 0.1667, 0.8333, 0.5315], ["N", 0.0, 0.0, 0.5315], ["N", 0.1667, 0.3333, 0.5315], ["N", 0.3333, 0.6667, 0.5315], ["N", 0.3333, 0.1667, 0.5315], ["N", 0.5, 0.5, 0.5315], ["N", 0.6667, 0.8333, 0.5315], ["N", 0.5, 0.0, 0.5315], ["N", 0.6667, 0.3333, 0.5315], ["N", 0.8333, 0.6667, 0.5315], ["N", 0.8333, 0.1667, 0.5315], ["Ga", 0.0, 0.5, 0.4896], ["Ga", 0.1667, 0.8333, 0.4896], ["Ga", 0.0, 0.0, 0.4896], ["Ga", 0.1667, 0.3333, 0.4896], ["Ga", 0.3333, 0.6667, 0.4896], ["Ga", 0.3333, 0.1667, 0.4896], ["Ga", 0.5, 0.5, 0.4896], ["Ga", 0.6667, 0.8333, 0.4896], ["Ga", 0.5, 0.0, 0.4896], ["Ga", 0.6667, 0.3333, 0.4896], ["Ga", 0.8333, 0.6667, 0.4896], ["Ga", 0.8333, 0.1667, 0.4896], ["N", 0.1667, 0.6667, 0.4759], ["N", 0.3333, 1.0, 0.4759], ["N", 0.1667, 0.1667, 0.4759], ["N", 0.3333, 0.5, 0.4759], ["N", 0.5, 0.8333, 0.4759], ["N", 0.5, 0.3333, 0.4759], ["N", 0.6667, 0.6667, 0.4759], ["N", 0.8333, 1.0, 0.4759], ["N", 0.6667, 0.1667, 0.4759], ["N", 0.8333, 0.5, 0.4759], ["N", 0.0, 0.8333, 0.4759], ["N", 1.0, 0.3333, 0.4759], ["Ga", 0.1667, 0.6667, 0.434], ["Ga", 0.3333, 1.0, 0.434], ["Ga", 0.1667, 0.1667, 0.434], ["Ga", 0.3333, 0.5, 0.434], ["Ga", 0.5, 0.8333, 0.434], ["Ga", 0.5, 0.3333, 0.434], ["Ga", 0.6667, 0.6667, 0.434], ["Ga", 0.8333, 1.0, 0.434], ["Ga", 0.6667, 0.1667, 0.434], ["Ga", 0.8333, 0.5, 0.434], ["Ga", 0.0, 0.8333, 0.434], ["Ga", 1.0, 0.3333, 0.434], ["N", 0.0, 0.5, 0.4203], ["N", 0.1667, 0.8333, 0.4203], ["N", 0.0, 0.0, 0.4203], ["N", 0.1667, 0.3333, 0.4203], ["N", 0.3333, 0.6667, 0.4203], ["N", 0.3333, 0.1667, 0.4203], ["N", 0.5, 0.5, 0.4203], ["N", 0.6667, 0.8333, 0.4203], ["N", 0.5, 0.0, 0.4203], ["N", 0.6667, 0.3333, 0.4203], ["N", 0.8333, 0.6667, 0.4203], ["N", 0.8333, 0.1667, 0.4203], ["Ga", 0.0, 0.5, 0.3784], ["Ga", 0.1667, 0.8333, 0.3784], ["Ga", 0.0, 0.0, 0.3784], ["Ga", 0.1667, 0.3333, 0.3784], ["Ga", 0.3333, 0.6667, 0.3784], ["Ga", 0.3333, 0.1667, 0.3784], ["Ga", 0.5, 0.5, 0.3784], ["Ga", 0.6667, 0.8333, 0.3784], ["Ga", 0.5, 0.0, 0.3784], ["Ga", 0.6667, 0.3333, 0.3784], ["Ga", 0.8333, 0.6667, 0.3784], ["Ga", 0.8333, 0.1667, 0.3784], ["N", 0.1667, 0.6667, 0.3647], ["N", 0.3333, 1.0, 0.3647], ["N", 0.1667, 0.1667, 0.3647], ["N", 0.3333, 0.5, 0.3647], ["N", 0.5, 0.8333, 0.3647], ["N", 0.5, 0.3333, 0.3647], ["N", 0.6667, 0.6667, 0.3647], ["N", 0.8333, 1.0, 0.3647], ["N", 0.6667, 0.1667, 0.3647], ["N", 0.8333, 0.5, 0.3647], ["N", 0.0, 0.8333, 0.3647], ["N", 1.0, 0.3333, 0.3647], ["H", 0.3333, 1.0, 0.3428], ["H", 0.1667, 0.1667, 0.3428], ["H", 0.3333, 0.5, 0.3428], ["H", 0.5, 0.8333, 0.3428], ["H", 0.6667, 0.6667, 0.3428], ["H", 0.6667, 0.1667, 0.3428], ["H", 0.8333, 0.5, 0.3428], ["H", 0.0, 0.8333, 0.3428], ["H", 1.0, 0.3333, 0.3428], ["Ga", 0.0024, 0.5014, 0.9991], ["Ga", 0.1634, 0.8343, 0.0018], ["Ga", 0.0019, 0.0018, 0.9987], ["Ga", 0.1651, 0.3332, 0.0072], ["Ga", 0.3285, 0.6729, 0.9996], ["Ga", 0.3363, 0.1702, 0.9983], ["Ga", 0.5048, 0.4996, 0.0005], ["Ga", 0.6626, 0.8308, 0.9999], ["Ga", 0.497, 0.9971, 0.9972], ["Ga", 0.6667, 0.3325, 0.9985], ["Ga", 0.8307, 0.665, 0.9999], ["Ga", 0.8331, 0.1681, 0.0003], ["N", 0.1609, 0.6668, 0.0151], ["N", 0.3334, 0.0027, 0.0132], ["N", 0.1676, 0.1662, 0.0133], ["N", 0.3345, 0.5009, 0.0133], ["N", 0.4996, 0.835, 0.0136], ["N", 0.5016, 0.3332, 0.0138], ["N", 0.6673, 0.6677, 0.0142], ["N", 0.8339, 0.9997, 0.013], ["N", 0.6649, 0.1649, 0.0127], ["N", 0.8333, 0.4996, 0.013], ["N", 0.9944, 0.8344, 0.0139], ["N", 0.9993, 0.3345, 0.0147], ["Ga", 0.1655, 0.6664, 0.0559], ["Ga", 0.3343, 0.0007, 0.0549], ["Ga", 0.167, 0.1645, 0.056], ["Ga", 0.3354, 0.5022, 0.056], ["Ga", 0.5003, 0.8346, 0.0551], ["Ga", 0.5006, 0.333, 0.0552], ["Ga", 0.6675, 0.6674, 0.0556], ["Ga", 0.8334, 0.9996, 0.055], ["Ga", 0.6653, 0.166, 0.0547], ["Ga", 0.8331, 0.4999, 0.0549], ["Ga", 0.9987, 0.8331, 0.0555], ["Ga", 0.9982, 0.3338, 0.0565], ["N", 0.0, 0.5, 0.0693], ["N", 0.1667, 0.8333, 0.0693], ["N", 0.0, 0.0, 0.0693], ["N", 0.1667, 0.3333, 0.0693], ["N", 0.3333, 0.6667, 0.0693], ["N", 0.3333, 0.1667, 0.0693], ["N", 0.5, 0.5, 0.0693], ["N", 0.6667, 0.8333, 0.0693], ["N", 0.5, 0.0, 0.0693], ["N", 0.6667, 0.3333, 0.0693], ["N", 0.8333, 0.6667, 0.0693], ["N", 0.8333, 0.1667, 0.0693], ["Ga", 0.0, 0.5, 0.1112], ["Ga", 0.1667, 0.8333, 0.1112], ["Ga", 0.0, 0.0, 0.1112], ["Ga", 0.1667, 0.3333, 0.1112], ["Ga", 0.3333, 0.6667, 0.1112], ["Ga", 0.3333, 0.1667, 0.1112], ["Ga", 0.5, 0.5, 0.1112], ["Ga", 0.6667, 0.8333, 0.1112], ["Ga", 0.5, 0.0, 0.1112], ["Ga", 0.6667, 0.3333, 0.1112], ["Ga", 0.8333, 0.6667, 0.1112], ["Ga", 0.8333, 0.1667, 0.1112], ["N", 0.1667, 0.6667, 0.1249], ["N", 0.3333, 1.0, 0.1249], ["N", 0.1667, 0.1667, 0.1249], ["N", 0.3333, 0.5, 0.1249], ["N", 0.5, 0.8333, 0.1249], ["N", 0.5, 0.3333, 0.1249], ["N", 0.6667, 0.6667, 0.1249], ["N", 0.8333, 1.0, 0.1249], ["N", 0.6667, 0.1667, 0.1249], ["N", 0.8333, 0.5, 0.1249], ["N", 0.0, 0.8333, 0.1249], ["N", 1.0, 0.3333, 0.1249], ["Ga", 0.1667, 0.6667, 0.1669], ["Ga", 0.3333, 1.0, 0.1669], ["Ga", 0.1667, 0.1667, 0.1669], ["Ga", 0.3333, 0.5, 0.1669], ["Ga", 0.5, 0.8333, 0.1669], ["Ga", 0.5, 0.3333, 0.1669], ["Ga", 0.6667, 0.6667, 0.1669], ["Ga", 0.8333, 1.0, 0.1669], ["Ga", 0.6667, 0.1667, 0.1669], ["Ga", 0.8333, 0.5, 0.1669], ["Ga", 0.0, 0.8333, 0.1669], ["Ga", 1.0, 0.3333, 0.1669], ["N", 0.0, 0.5, 0.1806], ["N", 0.1667, 0.8333, 0.1806], ["N", 0.0, 0.0, 0.1806], ["N", 0.1667, 0.3333, 0.1806], ["N", 0.3333, 0.6667, 0.1806], ["N", 0.3333, 0.1667, 0.1806], ["N", 0.5, 0.5, 0.1806], ["N", 0.6667, 0.8333, 0.1806], ["N", 0.5, 0.0, 0.1806], ["N", 0.6667, 0.3333, 0.1806], ["N", 0.8333, 0.6667, 0.1806], ["N", 0.8333, 0.1667, 0.1806], ["Ga", 0.0, 0.5, 0.2225], ["Ga", 0.1667, 0.8333, 0.2225], ["Ga", 0.0, 0.0, 0.2225], ["Ga", 0.1667, 0.3333, 0.2225], ["Ga", 0.3333, 0.6667, 0.2225], ["Ga", 0.3333, 0.1667, 0.2225], ["Ga", 0.5, 0.5, 0.2225], ["Ga", 0.6667, 0.8333, 0.2225], ["Ga", 0.5, 0.0, 0.2225], ["Ga", 0.6667, 0.3333, 0.2225], ["Ga", 0.8333, 0.6667, 0.2225], ["Ga", 0.8333, 0.1667, 0.2225], ["N", 0.1667, 0.6667, 0.2362], ["N", 0.3333, 1.0, 0.2362], ["N", 0.1667, 0.1667, 0.2362], ["N", 0.3333, 0.5, 0.2362], ["N", 0.5, 0.8333, 0.2362], ["N", 0.5, 0.3333, 0.2362], ["N", 0.6667, 0.6667, 0.2362], ["N", 0.8333, 1.0, 0.2362], ["N", 0.6667, 0.1667, 0.2362], ["N", 0.8333, 0.5, 0.2362], ["N", 0.0, 0.8333, 0.2362], ["N", 1.0, 0.3333, 0.2362], ["H", 0.3333, 1.0, 0.258], ["H", 0.1667, 0.1667, 0.258], ["H", 0.3333, 0.5, 0.258], ["H", 0.5, 0.8333, 0.258], ["H", 0.6667, 0.6667, 0.258], ["H", 0.6667, 0.1667, 0.258], ["H", 0.8333, 0.5, 0.258], ["H", 0.0, 0.8333, 0.258], ["H", 1.0, 0.3333, 0.258], ["O", 0.8462, 0.8561, 0.9152], ["Sc", 0.4897, 0.1596, 0.9386], ["Y", 0.3003, 0.9637, 0.873], ["O", 0.4722, 0.7683, 0.7393], ["Y", 0.5646, 0.3478, 0.8568], ["O", 0.508, 0.6427, 0.6844], ["O", 0.3465, 0.197, 0.9593], ["Sc", 0.9581, 0.3078, 0.8358], ["O", 0.3397, 0.8143, 0.6885], ["O", 0.83, 0.839, 0.6838], ["O", 0.5721, 0.2349, 0.8996], ["O", 0.6642, 0.8439, 0.6385], ["Sc", 0.8396, 0.4816, 0.9378], ["N", 0.2943, 0.658, 0.9613], ["Y", 0.6022, 0.6774, 0.8344], ["N", 0.3308, 0.3317, 0.6943], ["O", 0.1409, 0.0805, 0.8016], ["Sc", 0.9364, 0.5626, 0.8769], ["Y", 0.7418, 0.2974, 0.7938], ["O", 0.1732, 0.324, 0.6419], ["O", 0.4154, 0.6373, 0.8569], ["O", 0.0139, 0.012, 0.9579], ["Sc", 0.3698, 0.5734, 0.7206], ["Y", 0.6526, 0.6667, 0.9304], ["O", 0.8267, 0.5013, 0.7749], ["N", 0.9272, 0.2667, 0.7935], ["Y", 0.6218, 0.1484, 0.6645], ["Sc", 0.504, 0.8196, 0.665], ["O", 0.6793, 0.3484, 0.6416], ["O", 0.2134, 0.5175, 0.6871], ["N", 0.5851, 0.471, 0.8137], ["Sc", 0.483, 0.7939, 0.8841], ["Y", 0.5779, 0.0025, 0.734], ["O", 0.5597, 0.1667, 0.7089], ["O", 0.1334, 0.8309, 0.9637], ["O", 0.8415, 0.6706, 0.6397], ["Y", 0.2111, 0.857, 0.7159], ["O", 0.6777, 0.8433, 0.8686], ["O", 0.0308, 0.1475, 0.7515], ["O", 0.7535, 0.9722, 0.7545], ["O", 0.1523, 0.8198, 0.6396], ["Sc", 0.8321, 0.999, 0.9421], ["N", 0.1755, 0.3475, 0.9258], ["O", 0.8612, 0.171, 0.9618], ["O", 0.7187, 0.4967, 0.6984], ["N", 0.7689, 0.5759, 0.8627], ["O", 0.3417, 0.6551, 0.6392], ["Sc", 0.6889, 0.6611, 0.7027], ["Sc", 0.9836, 0.8166, 0.9382], ["O", 0.0074, 0.0028, 0.6403], ["Sc", 0.8271, 0.0012, 0.6598], ["O", 0.9471, 0.1068, 0.8417], ["N", 0.2354, 0.428, 0.7502], ["Sc", 0.5296, 0.049, 0.8297], ["Sc", 0.8394, 0.5206, 0.6615], ["Y", 0.6463, 0.7515, 0.7655], ["O", 0.479, 0.9945, 0.9581], ["O", 0.3151, 0.846, 0.8143], ["Y", 0.0031, 0.3322, 0.676], ["Y", 0.5145, 0.332, 0.7167], ["O", 0.2967, 0.0097, 0.917], ["Sc", 0.0022, 0.8336, 0.6642], ["Sc", 0.0214, 0.331, 0.7541], ["N", 0.2633, 0.7437, 0.8821], ["Y", 0.926, 0.0492, 0.7943], ["N", 0.8304, 0.1798, 0.6452], ["Sc", 0.1886, 0.1589, 0.6668], ["Sc", 0.9753, 0.3141, 0.9306], ["O", 0.4535, 0.6304, 0.9132], ["Sc", 0.2179, 0.2488, 0.7324], ["Y", 0.4115, 0.4462, 0.7827], ["O", 0.3565, 0.9415, 0.7518], ["O", 0.0965, 0.0292, 0.8807], ["Y", 0.1854, 0.1742, 0.8443], ["O", 0.535, 0.5455, 0.7387], ["N", 0.3936, 0.1249, 0.8357], ["O", 0.1253, 0.68, 0.7479], ["O", 0.9993, 0.6763, 0.9154], ["N", 0.8783, 0.3851, 0.903], ["O", 0.4928, 0.9717, 0.6393], ["Sc", 0.3346, 0.5168, 0.948], ["O", 0.3324, 0.168, 0.6412], ["O", 0.7919, 0.8012, 0.8046], ["Y", 0.2374, 0.6476, 0.8384], ["O", 0.8478, 0.1071, 0.9046], ["O", 0.8163, 0.7507, 0.7371], ["O", 0.6598, 0.9819, 0.6895], ["O", 0.5235, 0.9892, 0.872], ["O", 0.3492, 0.3033, 0.88], ["O", 0.6753, 0.832, 0.9602], ["Y", 0.3186, 0.7417, 0.7725], ["Y", 0.3302, 0.065, 0.7879], ["N", 0.4573, 0.6593, 0.7964], ["O", 0.1265, 0.9917, 0.6986], ["Y", 0.2494, 0.7843, 0.933], ["O", 0.9976, 0.1438, 0.6894], ["O", 0.821, 0.654, 0.959], ["N", 0.0169, 0.6783, 0.6882], ["O", 0.1665, 0.3819, 0.845], ["O", 0.5083, 0.5185, 0.9617], ["O", 0.3714, 0.2429, 0.7555], ["Y", 0.9141, 0.5617, 0.7316], ["Sc", 0.7139, 0.1895, 0.8853], ["O", 0.0042, 0.5308, 0.8376], ["Y", 0.2877, 0.4558, 0.8842], ["Y", 0.8225, 0.6114, 0.8141], ["Sc", 0.8767, 0.9756, 0.8772], ["O", 0.0027, 0.4996, 0.6425], ["O", 0.9768, 0.4629, 0.9604], ["Y", 0.9144, 0.9715, 0.7218], ["Y", 0.2077, 0.1577, 0.9217], ["Sc", 0.3383, 0.4819, 0.6631], ["N", 0.7215, 0.2403, 0.8419], ["Sc", 0.1773, 0.6753, 0.6629], ["O", 0.5633, 0.0983, 0.7863], ["O", 0.6629, 0.3295, 0.959], ["O", 0.9248, 0.3675, 0.7204]]}, "definitions": "The barrier for holes is the channel's valence edge less the insulator's, and that for electrons is the insulator's conduction edge less the channel's. By our own rule, the glass's valence edge passes over one filled level for every 20 anions, which in oxides usually puts it 0.2 to 0.7 eV under the highest, and with nitrogen can put it further. Its conduction edge passes over up to as many empty levels that are spread over fewer than ten atoms.", "run_times": ["r²SCAN and HSE06 on the channel's crystal (4 atoms): 11 s on 16 vCPUs (Intel Xeon).", "melt, quench and vibrations of the glass with PET-MAD, 6 runs (104 atoms): 1,481 to 5,841 s each on 4 vCPUs (AMD EPYC).", "r²SCAN relaxation of the glass in the DFT code, 6 runs (104 atoms): 100 to 477 s each on 16 vCPUs (AMD EPYC).", "levels of the glass in the DFT code, once with HSE06 and twice with dielectric-dependent PBE0, 6 runs (104 atoms): 223 to 449 s each on 16 vCPUs (AMD EPYC, Intel Xeon).", "melt and quench of the insulator on the channel with PET-MAD, 10 runs (285 atoms): 625 to 1,804 s each on 16 vCPUs (AMD EPYC, Intel Xeon).", "r²SCAN relaxation of the stack in the DFT code, 10 runs (375 atoms): 443 to 846 s each on 16 vCPUs (Intel Xeon)."]}